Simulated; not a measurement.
{"formula": "Ca2FeMoO6", "space_group": "P2_1/c", "property": "a calculation that gave no result", "of": {"calculation": "magnetocrystalline anisotropy", "settings": {"functional": "r2SCAN", "self-consistent": false}}, "method": {"name": "magnetocrystalline anisotropy, for the crystal as relaxed in r²SCAN+U (U = 2.5 eV on Fe and 2.7 eV on Mo)", "program": "dft"}, "notes": ["The remaining notes are on the crystal's structure and ground state.", "A real form can lie above another if it is made at high pressure or temperature. DFT can also misrank two forms, as r²SCAN puts rutile above anatase, and hcp Co above bcc.", "In our tests on oxides, the gap in r²SCAN with a U missed measured ones by 0.5 eV on average, and was about as often too wide as too narrow.", "r²SCAN+U can choose the wrong magnetic order, or give one to a crystal that really has none."], "structure": {"cell": {"a": 5.423, "b": 5.644, "c": 9.304, "beta": 124.87}, "sites": [["Ca", "4e", 0.2318, 0.0603, 0.7473], ["Fe", "2a", 0, 0, 0], ["Mo", "2d", 0.5, 0, 0.5], ["O", "4e", 0.1668, 0.1869, 0.453], ["O", "4e", 0.2652, 0.7174, 0.4483], ["O", "4e", 0.3543, 0.0297, 0.2571]], "relaxed_in": "r²SCAN+U (U = 2.5 eV on Fe and 2.7 eV on Mo)", "starting_structure": "a measured one from the Crystallography Open Database"}, "ground_state": {"method": "r²SCAN+U", "program": "dft", "energy_above_hull_meV_per_atom": 15, "magnetic_order": "antiferromagnetic"}, "notes_on_the_results": {"notes": ["The anisotropy is not settled, since the spins' response to spin–orbit coupling comes out unstable. An unstable response may be the method's fault, or the calculated collinear order may be no minimum.", "The remaining notes are on the crystal's structure and ground state.", "Another structure of this formula, one from the Materials Project in space group P2_1/c too, with much the same sites but 2% smaller in volume, lies 11 meV per atom below the crystal."]}, "run_times": {"this_calculation": ["r²SCAN single point with force-theorem magnetic anisotropy, stopped by an error, 3 runs (40 atoms, 45 k-points, spin-polarised): 73 s to 2.7 min each on 16 vCPUs (AMD EPYC), summing to 5.6 min."]}}